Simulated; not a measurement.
{"formula": "Ti2Co5SiB2", "space_group": "P4/mbm", "property": "plasma frequency and Fermi velocity", "method": {"name": "r²SCAN", "program": "The DFT code and BoltzTraP2 26.3.1", "known_error": "In our tests on 28 metals, its plasma frequencies missed the measured ones by 13% in the median and were mostly too high, most of all in the magnets Fe and FeSn, at 1.7 and 2.6 times the measured."}, "notes": ["BoltzTraP2 interpolated the bands from 270 irreducible k-points. The sums over the Fermi surface are at 300 K, without spin–orbit coupling. The plasma frequency is Drude's, unscreened. All electrons are taken to have one mean free path λ, which isn't calculated. Correlations that make electrons heavier are left out.", "These are the figures of the magnetic order that is given, and can change much with that order.", "The remaining notes are on the crystal's structure and ground state.", "r²SCAN puts the magnetic metals Cr, Fe and Co too low in energy beside many of their compounds, so one that has been made can seem unstable, most of all where that element is among its competing phases.", "r²SCAN can give a metal moments that are too large, or that the real one lacks, and can choose the wrong order."], "values": {"plasma_frequency_eV": 2.41, "rms_fermi_velocity_1e5_m_per_s": 2.4, "resistivity_times_mean_free_path_1e-16_ohm_m2": 22.0, "lowest_plasma_frequency_eV": 1.58, "highest_plasma_frequency_eV": 3.52, "resistivity_times_mean_free_path_along_best_axis_1e-16_ohm_m2": 11.2, "resistivity_times_mean_free_path_along_worst_axis_1e-16_ohm_m2": 42.7, "spin_polarisation_of_current_percent": 100}, "structure": {"cell": {"a": 8.508, "c": 2.821}, "sites": [["Ti", "4g", 0.1763, 0.6763, 0], ["Co", "2c", 0, 0.5, 0.5], ["Co", "8j", 0.0672, 0.2141, 0.5], ["Si", "2a", 0, 0, 0], ["B", "4g", 0.3779, 0.8779, 0]], "relaxed_in": "r²SCAN", "starting_structure": "a calculated one from the Alexandria database"}, "ground_state": {"method": "r²SCAN", "program": "dft", "energy_above_hull_meV_per_atom": 55, "magnetic_order": "ferromagnetic"}, "notes_on_the_results": {"notes": ["The plasma frequency is 1.58 eV in the ab plane and 3.52 along c, with a root mean square of 2.41.", "The resistivity times λ is 42.7 × 10⁻¹⁶ Ω m² in the ab plane and 11.2 along c, with a harmonic mean of 22.0.", "The mean plasma frequency is 2.41 eV for the majority spin and 0.02 eV for the minority spin, which add in squares. In these sums the two spins have 0.39 and 0.00 states per eV and atom. With one relaxation time, the current's spin polarisation is 100%, in favour of the majority spin."]}, "run_times": {"this_property": ["r²SCAN single point with band energies, 5 runs (20 atoms, 384 k-points, spin-polarised): from 27 s (bands at 54 k-points) to 2.0 min (bands at 320 k-points) on 16 vCPUs, summing to 5.2 min.", "BoltzTraP2, band interpolation and Boltzmann transport, 3 runs (20 atoms, 21 bands): from 5 s (54 irreducible k-points) to 7 s (270 irreducible k-points) on 4 vCPUs (Intel Xeon), summing to 18 s.", "Together these used 85 vCPU-minutes."]}}